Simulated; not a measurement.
{"formula": "Cs2RbWF6", "space_group": "Fm-3m", "property": "magnetic ordering temperature, exchange couplings and magnons", "method": {"name": "r²SCAN+U (U = 3 eV on W) fit to collinear orders' energies, with a classical Monte Carlo", "program": "The DFT code and UppASD 6.0.2", "known_error": "On oxides and fluorides with a U it was mostly too low, and came within a quarter of the measured ordering temperature for 7 of 9 in our first test but only 1 of 11 in a second, where it gave 0.1 to 2 times the measured one, and it was far too high for a ferromagnetic iodide."}, "notes": ["These values belong to the calculated collinear order, which may well not be the real one, and another order would have others.", "The couplings are from the energies of collinear orders, with the relaxed crystal held. 8 runs were made, in cells of up to 40 atoms. The k-meshes have 12 to 36 points.", "The model leaves out anisotropy, which can hold a collinear order against a small gain.", "The Curie–Weiss temperature is much rougher than an ordering temperature, and can have the wrong sign where couplings compete.", "A coupling's neighbours are the number of such pairs that an atom of its first site has, on average.", "With the same couplings, quantum spins S would have mean-field and Curie–Weiss temperatures (S + 1)/S times as large as these classical ones.", "With a U the couplings and magnons may still be too strong. Classical spins order too low, which can hide that in the temperature.", "The values leave out spin–orbit coupling.", "The remaining notes are on the crystal's structure and ground state.", "The gap in r²SCAN+U may be too narrow, but a U on Mo or W can also open a gap in a crystal that is really a metal.", "The magnetic orders were compared without spin–orbit coupling, which is strong on W, and can change which is lowest.", "r²SCAN+U can choose the wrong magnetic order, or give one to a crystal that really has none."], "caution": "Some of these results are doubtful; see the notes after them.", "values": {"curie_temperature_K": null, "mean_field_temperature_K": null, "curie_weiss_temperature_K": -1.3, "model_keeps_the_order": false, "magnon_bandwidth_meV": null, "mean_spins_with_what_they_induce_μB": {"W": 3.0}, "chief_couplings": [{"pair": "W–W", "distance_Å": 6.67, "neighbours": 12, "J_meV": -0.03}]}, "structure": {"cell": {"a": 9.437}, "sites": [["Cs", "8c", 0.25, 0.25, 0.25], ["Rb", "4a", 0, 0, 0], ["W", "4b", 0.5, 0.5, 0.5], ["F", "24e", 0.2801, 0, 0]], "relaxed_in": "r²SCAN+U (U = 3 eV on W)", "starting_structure": "a calculated one from the Alexandria database"}, "ground_state": {"method": "r²SCAN+U", "program": "dft", "energy_above_hull_meV_per_atom": 0, "magnetic_order": "ferromagnetic", "kind_of_order_is_decided_in_this_method": false}, "notes_on_the_results": {"notes": ["They are fitted to E = −Σ J e·e over pairs of unit vectors, so a positive J favours parallel spins. There is 1 coupling, out to 6.7 Å, which takes in those of longer bonds. The fit misses the energies by 0.01 meV per spin, where those energies span 0.23 meV per spin. One of the orders lies 0.22 meV per spin below the calculated order.", "All of one atom's couplings add up to: W −0.34 meV.", "Cooled in UppASD, the model ends in a spiral or canted state, 0.23 meV per spin below this order. In that state the W–W pairs at 6.67 Å that are parallel in this order have a mean cosine of −0.33.", "In a classical Monte Carlo (UppASD) the cooled state orders at 0.15 K, against 0.44 K in mean field. Since that state isn't the collinear order that was calculated, neither of its temperatures is given as a value. In one direction its order has next to no stiffness, since its layers or chains are hardly coupled or since couplings cancel, and a lone layer or chain of such spins never quite orders. So the Monte Carlo's figure is only an estimate: the temperature at which the order spreads across the finite sample that was simulated, or across one of its layers. Whether and where the real crystal orders would depend on its anisotropy and on quantum fluctuations, which are left out.", "The remaining notes are on the crystal's structure and ground state.", "The lowest calculated mixture of competing phases rests on the fitted energy of W, with which that metal's compounds are usually off by 0.1 eV for each of its atoms, and seldom by over 0.3. Alloys and other metal-rich compounds of W are left out in r²SCAN+U, and one of them might lower the mixture.", "The magnetic order is undecided, since the lowest states are too close to rank with confidence.", "The gap depends on the order: in r²SCAN+U and on the same k-points, another state, with opposed spins and no net moment, has a gap that is 0.12 eV wider."]}, "run_times": {"this_property": ["r²SCAN+U single point, 4 runs (20 atoms, spin-polarised): from 8 s (25 k-points) to 29 s (36 k-points) on 4 vCPUs, summing to 70 s.", "r²SCAN+U single point, 4 runs (40 atoms, spin-polarised): from 15 s to 22 s (both of those: 16 k-points) on 16 vCPUs (Intel Xeon), summing to 74 s.", "UppASD, classical Heisenberg Monte Carlo temperature scan with the model's ground state (1 spin and 6 couplings per cell, supercells of some thousands of spins): 22 s on 16 vCPUs (Intel Xeon).", "Together these used 30 vCPU-minutes."]}}